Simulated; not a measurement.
{"formula": "SrCa(O2)2", "space_group": "C2/m", "property": "Seebeck coefficient against doping and temperature", "of": {"carriers": "holes"}, "method": {"name": "Boltzmann equation at a constant relaxation time, on r²SCAN's bands with spin–orbit coupling", "program": "The DFT code and BoltzTraP2 26.3.1", "known_error": "In our only tests with gaps over 1 eV in r²SCAN, on three oxides and TiCoSb, whose gaps reach 2.2 eV, it fell short of all 14 measured coefficients, typically by a third."}, "notes": ["BoltzTraP2 interpolated the bands from 665 k-points that symmetry leaves distinct, and misses further points near the edges by about 1 meV.", "Each mass is that of one parabolic band with as many holes and the same conductivity or Seebeck coefficient.", "The values without an axis are for grains of all orientations side by side. In so low a symmetry the axes are the conductivity's principal ones, which are found anew at each doping and temperature.", "While one sign of carrier conducts, the coefficient depends on how the relaxation time changes with energy, and not on its length. The second set of values has scattering in proportion to the density of states, which in doped crystals missed measurements by more, nearly always falling short, and sometimes had the wrong sign.", "Doping only moves the Fermi level in the static crystal's bands, which is crude at 10²¹ per cm³. Phonon drag and polarons are left out, and whether the crystal can be so doped or so heated isn't calculated.", "The remaining notes are on the crystal's structure and ground state.", "The gap in r²SCAN is typically 20 to 30% too narrow, by our tests."], "caution": "Some of these results are doubtful; see the notes after them.", "structure": {"cell": {"a": 6.164, "b": 4.777, "c": 5.591, "beta": 92.58}, "sites": [["Sr", "2a", 0, 0, 0], ["Ca", "2d", 0, 0.5, 0.5], ["O", "4i", 0.1102, 0, 0.452], ["O", "4i", 0.4127, 0, 0.0882]], "relaxed_in": "r²SCAN", "starting_structure": "a calculated one from the Open Quantum Materials Database"}, "values": {"net_doping_per_cm3": [1e+18, 1e+19, 1e+20, 1e+21], "seebeck_coefficient_microvolt_per_K": {"300 K": [720, 522, 325, 143], "600 K": [798, 600, 402, 208], "900 K": [836, 638, 439, 242]}, "seebeck_coefficient_with_scattering_by_density_of_states_microvolt_per_K": {"300 K": [665, 467, 272, 100], "600 K": [758, 560, 363, 177], "900 K": [807, 609, 411, 218]}, "seebeck_coefficient_by_axis_microvolt_per_K": {"best conducting": {"300 K": [711, 513, 316, 136], "600 K": [788, 589, 391, 198], "900 K": [824, 626, 427, 230]}, "second": {"300 K": [753, 554, 357, 170], "600 K": [828, 630, 431, 234], "900 K": [854, 656, 458, 258]}, "third": {"300 K": [716, 518, 320, 132], "600 K": [790, 592, 394, 201], "900 K": [847, 648, 451, 258]}}, "conductivity_over_relaxation_time_1e18_per_ohm_m_s": {"300 K": [0.012, 0.12, 1.2, 11], "600 K": [0.01, 0.1, 1.0, 10], "900 K": [0.0092, 0.092, 0.92, 8.9]}, "conductivity_over_relaxation_time_by_axis_1e18_per_ohm_m_s": {"best conducting": {"300 K": [0.023, 0.23, 2.3, 21], "600 K": [0.019, 0.19, 1.9, 18], "900 K": [0.016, 0.16, 1.6, 15]}, "second": {"300 K": [0.007, 0.07, 0.72, 7.9], "600 K": [0.008, 0.08, 0.81, 8.3], "900 K": [0.008, 0.08, 0.8, 8.0]}, "third": {"300 K": [0.0052, 0.052, 0.52, 4.9], "600 K": [0.0043, 0.043, 0.43, 4.0], "900 K": [0.0038, 0.038, 0.38, 3.6]}}, "fermi_level_below_the_valence_band_top_eV": {"300 K": [-0.15, -0.09, -0.03, 0.05], "600 K": [-0.36, -0.24, -0.12, 0.01], "900 K": [-0.59, -0.41, -0.23, -0.04]}, "conductivity_mass_in_electron_masses": {"300 K": [2.4, 2.4, 2.4, 2.5], "600 K": [2.7, 2.7, 2.7, 2.8], "900 K": [3.0, 3.0, 3.1, 3.2]}, "seebeck_mass_in_electron_masses": {"300 K": [5.8, 5.8, 5.8, 5.7], "600 K": [5.3, 5.3, 5.3, 5.1], "900 K": [4.7, 4.7, 4.7, 4.6]}, "highest_power_factor_over_relaxation_time_1e10_W_per_m_K2_s": {"300 K": 23, "600 K": 43, "900 K": 52}, "doping_at_that_power_factor_per_cm3": {"300 K": 9e+20, "600 K": 1e+21, "900 K": 1e+21}, "seebeck_coefficient_at_that_power_factor_microvolt_per_K": {"300 K": 148, "600 K": 208, "900 K": 242}, "gap_of_these_bands_eV": 2.93}, "ground_state": {"method": "r²SCAN", "program": "dft", "energy_above_hull_meV_per_atom": 37, "magnetic_order": "none"}, "notes_on_the_results": {"notes": ["The bands have a gap of 2.93 eV, against a gap of 2.93 eV without spin–orbit coupling.", "Within 0.3 eV of their top, the valence bands have maxima at the zone-boundary point k = (1, 0, 0) (one valley) and at the zone-boundary point k = (0.5, 0.5, −0.5) (2 valleys, 0.01 eV lower). Here k is in the reciprocal axes of the conventional cell. Valleys with a barrier of under 15 meV between them count as one.", "The highest power factor is sought among the dopings of 10¹⁷ to 10²¹ per cm³ that give the coefficient the carriers' own sign, and leave the Fermi level within 0.5 eV of the gap. At 600 and 900 K it is still rising at one of those limits.", "The remaining notes are on the crystal's structure and ground state.", "Another structure of this formula, one from OQMD in space group C2, lies 19 meV per atom below the crystal."]}, "run_times": {"this_property": ["r²SCAN+SOC single point with band energies, 3 runs (6 atoms, 100 k-points): from 5 s (bands at 266 k-points) to 40 s (bands at 141 k-points) on 16 vCPUs, summing to 58 s.", "BoltzTraP2, band interpolation and Boltzmann transport (6 atoms, 5 bands, 665 irreducible k-points): 14 s on 4 vCPUs (AMD EPYC).", "BoltzTraP2, band interpolation and search for valleys (6 atoms, 5 bands, 665 irreducible k-points): 12 s on 4 vCPUs (AMD EPYC).", "Together these used 17 vCPU-minutes."]}}